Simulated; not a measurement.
{"formula": "InAlP2", "space_group": "P-4m2", "property": "a dopant's or impurity's charge states, levels and formation energy", "of": {"defect": "interstitial Ti"}, "series": ["Guests between the atoms in InAlP2 (P-4m2)", "Ti between the atoms in different crystals"], "results": {"r²SCAN": {"method": {"name": "r²SCAN supercell at one k-point, searched from several starting structures in PBEsol, corrected for its size, and set against HSE06's band edges, with the energies of the states that are stable or nearly so from a larger supercell of 96 atoms", "program": "VASP 6.6.1 for the supercells and the alignment of the band edges, and our DFT code for the host's permittivities, gap in HSE06 and competing phases, with our own scripts for the search, the relaxations and the size correction", "known_error": "As it's run here, against 10 measured levels of interstitials (all in Si or Ge), this method was 0.08 eV off on average, or 7% of the gap (18% at worst), where guessing mid-gap is 27% off. Any that it didn't find in the gap (2) count as at its edge. That passed our mark. The tests of the method as it's run here weren't blind: the calculation, and our rules for which values count, were refined after results on those cases had been seen, though nothing was fitted to them. Formation energies were checked only for 8 interstitial 3d metals in Si, and were 0.43 eV (16%) from measured ones on average, and mostly too low.", "formation_energies": "They are VASP's, all lowered by 0.05 eV, which is our DFT code's difference from it on single points at a charge of +1, each with its own elements. That is because VASP's PAW files here are lighter."}, "values": {"host_band_gap_in_HSE06_eV": 2.27, "stable_charges": [4, 3, 2, 1, 0, -1], "transition_levels": [{"charges": "+4/+3", "above_valence_band_eV": 0.21, "below_conduction_band_eV": 2.06}, {"charges": "+3/+2", "above_valence_band_eV": 0.62, "below_conduction_band_eV": 1.65}, {"charges": "+2/+1", "above_valence_band_eV": 0.86, "below_conduction_band_eV": 1.41}, {"charges": "+1/0", "above_valence_band_eV": 2.15, "below_conduction_band_eV": 0.11}, {"charges": "0/-1", "above_valence_band_eV": 2.18, "below_conduction_band_eV": 0.09}], "formation_energy_with_fermi_level_at_valence_band_top_eV": {"+4": 0.55, "+3": 0.76, "+2": 1.38, "+1": 2.24, "0": 4.4, "-1": 6.58, "-2": 9.27}, "formation_energy_with_fermi_level_in_mid_gap_eV": 3.38, "growth_for_these_energies": {"favours_the_defect": "most", "chemical_potentials_from_elements_at_0_K_eV": {"Ti": -1.89}, "in_equilibrium_with": ["the phases into which the crystal would decompose, in its place", "elemental In", "solid InP from the Materials Project", "solid TiP from the Materials Project"]}, "unpaired_electrons": {"+4": 0, "+3": 1, "+2": 2, "+1": 3, "0": 4, "-1": null}, "capture_of_a_carrier": {"charge_before": 2, "captures": "electron", "zero_phonon_line_eV": 1.41, "relaxation_energy_eV": 0.63, "mean_phonon_energy_meV": null, "huang_rhys_factor": null, "classical_barrier_to_nonradiative_capture_eV": null, "emission_peak_if_radiative_eV": 0.78, "emission_width_at_300_K_eV": null}}, "second_code": {"method": "Our DFT code repeated the stable states in r²SCAN as single points on VASP's structures and spins, with its own PAW files and its own energies of the elements. It then searched each for a lower electronic state, with the spin free and the atoms held. The structures, the band edges, any change in a larger supercell and any hydrogen-like estimate are taken from the first calculation, so those aren't checked.", "levels_above_valence_band": {"(+4/+3)": {"VASP_eV": 0.21, "dft_eV": 0.19, "difference_as_percent_of_the_gap": -0.7}, "(+3/+2)": {"VASP_eV": 0.62, "dft_eV": 0.65, "difference_as_percent_of_the_gap": 1.4}, "(+2/+1)": {"VASP_eV": 0.86, "dft_eV": 0.86, "difference_as_percent_of_the_gap": 0.0}, "(+1/0)": {"VASP_eV": 2.15, "dft_eV": 2.17, "difference_as_percent_of_the_gap": 0.8}, "(0/−1)": {"VASP_eV": 2.18, "dft_eV": 2.19, "difference_as_percent_of_the_gap": 0.4}}, "formation_energy_from_the_elements_in_mid_gap": {"VASP_eV": 1.53, "dft_eV": 1.49, "difference_as_percent": -3.0}, "search_by_charge": {"+4": "It found no state more than 0.05 eV lower.", "+3": "It found no state more than 0.05 eV lower.", "+2": "It found no state more than 0.05 eV lower.", "+1": "It found no state more than 0.05 eV lower.", "0": "It found no state more than 0.05 eV lower.", "−1": "It found no state more than 0.05 eV lower."}}, "g0w0": {"method": "Our DFT code ran G₀W₀ from r²SCAN, without spin–orbit coupling, on the host's own cell, with a k-mesh of 4×4×3, and on the defect's closed shells, with the supercell's 48 sites and one k-point. A closed shell's quasiparticle gives the level with the atoms held, and our own code corrects that for the cell's size, taking its charge as a point. VASP's energy of the relaxation that follows is added where an electron leaves, and subtracted where one arrives. A level that takes several electrons at once is the mean of its steps. These levels weren't converged in the cell's size or checked against measurements, and a d or f level can depend strongly on the functional from which G₀W₀ starts.", "host's_gap_eV": 2.49, "levels": {"(+4/+3)": {"r²SCAN's_level_as_percent_of_HSE06's_gap": 9, "G₀W₀'s_level_above_its_valence_band_eV": 0.26, "as_percent_of_its_gap": 10, "steps": [{"from_charge": 4, "to_charge": 3, "G₀W₀'s_level_with_the_atoms_held_eV": 0.37, "r²SCAN's_relaxation_energy_eV": 0.12, "change_in_a_larger_supercell_eV": 0.01}]}}}}, "HSE06": {"method": {"name": "HSE06 supercell at one k-point, with the atoms relaxed from where r²SCAN left them after a search in PBEsol, and corrected for its size, with r²SCAN's changes of energy in a larger supercell of 96 atoms", "program": "Our DFT code, after the semilocal runs in VASP 6.6.1, with our own scripts for the search, the relaxations and the size correction", "known_error": "As it's run here, against 9 measured levels of interstitials (all in Si or Ge), this method was 0.13 eV off on average, or 12% of the gap (28% at worst), where guessing mid-gap is 26% off. Any that it didn't find in the gap (2) count as at its edge. That missed our pass mark, since it lacked over a fifth of the levels. It gave no value for 1 more. The tests of the method as it's run here weren't blind: the calculation, and our rules for which values count, were refined after results on those cases had been seen, though nothing was fitted to them."}, "values": {"host_band_gap_eV": 2.27, "stable_charges": [3, 2, 1, 0], "transition_levels": [{"charges": "+3/+2", "above_valence_band_eV": 0.6, "below_conduction_band_eV": 1.67}, {"charges": "+2/+1", "above_valence_band_eV": 0.88, "below_conduction_band_eV": 1.38}, {"charges": "+1/0", "above_valence_band_eV": 2.22, "below_conduction_band_eV": 0.05}], "capture_of_a_carrier": {"charge_before": 2, "captures": "electron", "zero_phonon_line_eV": 1.38, "relaxation_energy_eV": 0.63, "mean_phonon_energy_meV": null, "huang_rhys_factor": null, "classical_barrier_to_nonradiative_capture_eV": null, "emission_peak_if_radiative_eV": 0.75, "emission_width_at_300_K_eV": null}}, "second_code": {"method": "For a random sample, VASP repeated this study in HSE06 with its own PAW files, from the same structures of r²SCAN's, which it relaxed. It shares the host's gap, the step from the supercell's k-point to the valence-band top, the permittivity and r²SCAN's changes in a larger supercell. It tried only the spins that r²SCAN had, and made no search for a lower state.", "levels_above_valence_band": {"(+3/+2)": {"dft_eV": 0.6, "VASP_eV": 0.55, "difference_as_percent_of_the_gap": -2.1}, "(+2/+1)": {"dft_eV": 0.88, "VASP_eV": 0.88, "difference_as_percent_of_the_gap": -0.1}, "(+1/0)": {"dft_eV": 2.22, "VASP_eV": 2.21, "difference_as_percent_of_the_gap": -0.5}}, "differences": "The charges that come out stable in the supercell, before any doubt of them, are +3, +2, +1, 0 in our DFT code, but +4, +3, +2, +1, 0 in VASP.", "formation_energy_from_the_elements_in_mid_gap": {"dft_eV": 1.29, "VASP_eV": 1.27, "difference_as_percent": -1.4}}}, "DD-RSH-CAM": {"method": {"name": "DD-RSH-CAM supercell at one k-point, with the atoms relaxed from where r²SCAN left them after a search in PBEsol, and corrected for its size, with r²SCAN's changes of energy in a larger supercell of 96 atoms", "program": "Our DFT code, after the semilocal runs in VASP 6.6.1, with our own scripts for the search, the relaxations and the size correction", "known_error": "As it's run here, against 9 measured levels of interstitials (all in Si or Ge), this method was 0.23 eV off on average, or 20% of the gap (54% at worst), and mostly too high, where guessing mid-gap is 26% off. Any that it didn't find in the gap (2) count as at its edge. That missed our pass mark, since it lacked over a fifth of the levels. It gave no value for 1 more. The tests of the method as it's run here weren't blind: the calculation, and our rules for which values count, were refined after results on those cases had been seen, though nothing was fitted to them."}, "values": {"host_band_gap_eV": 2.38, "stable_charges": [3, 2, 1, 0], "further_charges_may_be_stable": true, "transition_levels": [{"charges": "+3/+2", "above_valence_band_eV": 0.64, "below_conduction_band_eV": 1.74}, {"charges": "+2/+1", "above_valence_band_eV": 1.04, "below_conduction_band_eV": 1.34}, {"charges": "+1/0", "above_valence_band_eV": null, "below_conduction_band_eV": null}], "capture_of_a_carrier": {"charge_before": 2, "captures": "electron", "zero_phonon_line_eV": 1.34, "relaxation_energy_eV": 0.61, "mean_phonon_energy_meV": null, "huang_rhys_factor": null, "classical_barrier_to_nonradiative_capture_eV": null, "emission_peak_if_radiative_eV": 0.73, "emission_width_at_300_K_eV": null}}, "second_code": {"method": "For a random sample, VASP repeated this study in DD-RSH-CAM with its own PAW files, from the same structures of r²SCAN's, which it relaxed. It shares the host's gap, the step from the supercell's k-point to the valence-band top, the permittivity and r²SCAN's changes in a larger supercell. It tried only the spins that r²SCAN had, and made no search for a lower state.", "levels_above_valence_band": {"(+3/+2)": {"dft_eV": 0.64, "VASP_eV": 0.59, "difference_as_percent_of_the_gap": -1.8}, "(+2/+1)": {"dft_eV": 1.04, "VASP_eV": 0.97, "difference_as_percent_of_the_gap": -2.7}}}}}, "formation_energy_from_the_elements_in_mid_gap": {"about": "The guest comes from its element at 0 K, and any atom that it replaces returns to its own, so no compound limits their chemical potentials. The Fermi level is in the middle of HSE06's gap, and each method has its own lowest charge there. The elements have r²SCAN's structures and magnetic orders in each method, but for weak moments and moves worth under 0.05 eV, and any change that r²SCAN found in a larger supercell is added in each. Unless it's noted otherwise, the r²SCAN and rev-vdW-DF2 values are VASP's, shifted by our DFT code's difference from it on single points in r²SCAN. The HSE06 value comes from the same code and supercells as its levels, with no dispersion forces. The rev-vdW-DF2 value comes from single points in VASP on r²SCAN's structures and spins, at each charge within 0.5 eV of the lowest in r²SCAN. HSE06's and rev-vdW-DF2's formation energies haven't been checked against measurements. HSE06's value rests on elemental Ti, and a hybrid is poorly suited to a metal with partly filled d bands.", "r²SCAN": {"program": "VASP, shifted towards our DFT code", "charge": 1, "energy_eV": 1.49}, "HSE06": {"program": "our DFT code", "charge": 1, "energy_eV": 1.29, "by_charge_with_fermi_level_at_valence_band_top_eV": {"+3": -1.32, "+2": -0.73, "+1": 0.16, "0": 2.38}}, "rev-vdW-DF2": {"program": "VASP, shifted towards our DFT code", "charge": 1, "energy_eV": 1.8}, "agreement": {"on_the_sign": "they agree", "spread_eV": 0.51, "spread_as_percent_of_the_mean_size": 33}}, "explaining_quantities": {"about": "These are for the first supercell, and the charges that came out stable, except those whose energy is only an estimate. Each functional relaxes from the last one's structure, and stops once it's predicted to gain under 8 meV more (16 in r²SCAN, after its first step), so distances may be a few hundredths of an Å off its own minimum, or still the last one's. One k-point can split bonds that should be equal, by as much as 6% for a soft centre in a narrow gap, and so a splitting of that size doesn't show a real distortion. A guest's move off its site may be false too. Orbitals are Kohn–Sham ones at the supercell's one k-point, which misses the band edges, and count from that functional's own valence-band top with no correction for the cell's charge, so they aren't transition levels. The nearest atoms needn't all be bonded.", "host_static_permittivity_in_r²SCAN_principal_values": [10.9, 10.9, 11.0], "DD-RSH-CAM": {"moments_and_shares": "Hirshfeld's and Voronoi's, in our DFT code", "by_charge": {"+3": {"nearest_atoms_Å": {"P": [2.41, 2.42, 2.42, 2.42], "Al": [2.97, 2.97, 2.97, 2.98]}, "largest_move_of_a_host_atom_Å": 0.23, "the_cell's_moment_μB": 1, "moment_on_the_guest_μB": 0.83, "highest_filled_orbital": {"eV": -0.31, "percent_on_the_guest": 30}, "lowest_empty_orbital": {"eV": 1.98, "percent_on_the_guest": 27}}, "+2": {"nearest_atoms_Å": {"P": [2.43, 2.43, 2.44, 2.49], "Al": [2.92, 2.95, 2.95, 2.97], "In": [2.99]}, "largest_move_of_a_host_atom_Å": 0.19, "the_cell's_moment_μB": 2, "moment_on_the_guest_μB": 1.34, "highest_filled_orbital": {"eV": 0.46, "percent_on_the_guest": 42}, "lowest_empty_orbital": {"eV": 2.31, "percent_on_the_guest": 11}}, "+1": {"nearest_atoms_Å": {"Al": [2.63, 2.64], "P": [2.71, 2.77, 2.78, 2.79, 2.79, 2.91], "In": [2.76, 2.76]}, "largest_move_of_a_host_atom_Å": 0.3, "the_cell's_moment_μB": 3, "moment_on_the_guest_μB": 1.95, "highest_filled_orbital": {"eV": 0.72, "percent_on_the_guest": 56}, "lowest_empty_orbital": {"eV": 2.51, "percent_on_the_guest": 4}}}}}, "structure": {"host": {"relaxed_in": "r²SCAN", "relaxed_by": "our DFT code", "cell": {"a": 4.016, "c": 5.694}, "sites": [["In", "1a", 0, 0, 0], ["Al", "1c", 0.5, 0.5, 0.5], ["P", "2g", 0, 0.5, 0.2724]], "starting_structure": "a calculated one, made by putting other elements into a structure from the Materials Project or the Crystallography Open Database and relaxing it with the learned potential PET-OMat"}, "defect_in_r²SCAN": {"supercell_vectors_Å": [[-4.016, -8.033, -5.694], [4.016, -8.033, 5.694], [-8.033, 4.016, 5.694]], "the_16_nearest_atoms_from_the_guest_by_charge_Å": {"+4": [["P", -1.98, -0.01, 1.28], ["P", 0.0, 1.98, -1.28], ["P", 0.01, -1.98, -1.28], ["P", 1.98, 0.0, 1.28], ["Al", 2.13, -2.12, 0.0], ["Al", 2.13, 2.13, -0.01], ["Al", -2.13, -2.13, 0.0], ["Al", -2.13, 2.13, 0.0], ["In", 0.0, 0.0, 3.08], ["In", 0.0, 0.0, -3.09], ["P", -4.04, -2.0, -1.32], ["P", 1.98, -4.06, 1.3], ["P", -2.01, 4.04, 1.33], ["P", -4.04, 2.0, -1.33], ["P", 1.99, 4.06, 1.31], ["P", -2.03, -4.04, 1.32]], "+3": [["P", -0.01, 2.0, -1.3], ["P", -2.0, 0.0, 1.3], ["P", 2.01, 0.0, 1.3], ["P", 0.0, -2.01, -1.3], ["Al", 2.1, -2.1, -0.01], ["Al", 2.11, 2.1, -0.01], ["Al", -2.11, 2.11, 0.0], ["Al", -2.11, -2.12, 0.0], ["In", 0.0, 0.0, 3.06], ["In", -0.01, 0.0, -3.07], ["P", 1.98, -4.05, 1.29], ["P", 2.0, 4.04, 1.3], ["P", -2.01, 4.03, 1.32], ["P", -4.04, 2.0, -1.33], ["P", -4.04, -2.02, -1.31], ["P", 4.06, -2.0, -1.29]], "+2": [["P", -2.0, -0.02, 1.35], ["P", -0.02, -2.04, -1.29], ["P", 2.01, -0.03, 1.34], ["P", -0.01, 2.09, -1.31], ["Al", 2.05, 2.08, -0.03], ["Al", -2.06, 2.1, -0.01], ["Al", 2.09, -2.1, 0.01], ["In", -0.01, 0.04, -2.98], ["Al", -2.09, -2.12, 0.01], ["In", 0.01, -0.02, 3.05], ["P", -4.03, 1.99, -1.29], ["P", 1.99, 4.03, 1.3], ["P", 4.03, 2.01, -1.28], ["P", -2.01, 4.02, 1.34], ["P", -4.04, -2.02, -1.3], ["P", 4.05, -2.01, -1.28]], "+1": [["Al", 0.02, 2.12, 1.55], ["Al", 0.0, -2.13, 1.55], ["P", 0.0, -0.01, 2.73], ["In", -2.22, -0.01, -1.59], ["In", 2.24, -0.01, -1.57], ["P", -1.95, 1.96, 0.14], ["P", -1.97, -1.97, 0.16], ["P", 1.98, 1.98, 0.14], ["P", 1.97, -1.98, 0.15], ["P", 0.01, 0.0, -2.92], ["In", -1.96, -3.98, -1.39], ["Al", -3.99, 1.96, 1.4], ["In", -1.98, 3.98, -1.41], ["Al", 0.0, -2.01, -4.23], ["In", 1.98, 4.01, -1.41], ["Al", 4.0, -2.0, 1.43]], "0": [["P", -2.01, 0.02, 1.53], ["P", -0.02, 2.01, -1.57], ["P", 2.06, 0.01, 1.55], ["P", 0.0, -2.04, -1.59], ["Al", 0.02, 0.03, 2.84], ["Al", -0.03, -0.01, -2.87], ["In", 2.09, -2.07, -0.01], ["In", -2.1, -2.07, -0.08], ["In", 2.07, 2.11, 0.04], ["In", -2.13, 2.11, -0.03], ["P", 0.0, -1.98, 4.12], ["P", 0.01, 2.02, 4.12], ["P", 1.98, 0.01, -4.15], ["P", -2.03, 0.02, -4.16], ["P", -2.02, -4.01, 1.53], ["P", 4.0, 2.03, -1.57]], "-1, not settled": [["P", -2.02, -0.02, 1.61], ["P", 0.02, 2.03, -1.61], ["P", 0.02, -2.05, -1.62], ["P", 2.07, 0.0, 1.6], ["Al", 0.02, -0.01, 2.86], ["Al", 0.01, -0.01, -2.87], ["In", -2.05, 2.04, 0.0], ["In", -2.04, -2.05, -0.02], ["In", 2.06, 2.06, 0.01], ["In", 2.07, -2.05, 0.0], ["P", 0.03, 2.0, 4.13], ["P", 0.02, -2.01, 4.14], ["P", -1.99, 0.0, -4.15], ["P", 2.02, -0.01, -4.15], ["P", -1.98, -4.03, 1.54], ["P", -2.01, 4.02, 1.55]]}}}, "notes": {"on all the methods": ["Charges from +4 to −2 were calculated, in a supercell of 48 atoms whose images lie 10.6 Å apart. There, at one mean-value k-point, away from Γ, VASP relaxed 225 defect structures with PBEsol, and then, with r²SCAN, the best at each charge that the defect held. A relaxation stops, often at its first step in the second functional, once it is predicted to gain under 4 meV more in the first or 8 meV in the second (16 after its first step), and that gain is counted. One that runs out of steps may have up to 50 meV left. The size correction (after Kumagai and Oba) uses a static permittivity of 10.9 to 11.0 by axis. Of the structures in PBEsol, 168 began from random places, at charges of +4, +3, +2, +1, 0, −1 and −2, and one of these came to no usable end. An earlier best structure at each such charge was also relaxed further in PBEsol, towards a tolerance of 0.2 meV. Where PBEsol left other forms near the best there, the lowest few were relaxed in r²SCAN too. Last, six in PBEsol began from the best structure of a nearby charge. That stage, with its finds carried to nearby charges, lowered the first supercell's own state by 0.46 eV at +1. Since the first supercell's size can decide between close structures, one more of them, at a charge of +2, was relaxed in r²SCAN in a larger one too. No clearly lower state came of that.", "Only its likeliest places and some random ones were calculated, so a lower one may have been missed.", "A guest that takes a host atom's site, and leaves that atom between the others, can count as this defect too, but the search often misses such forms. The values aren't compared with those of the two as separate defects, which may cost less.", "Only the nearest neighbours are listed, so longer bonds may be left out.", "Every value leaves out spin–orbit coupling, which in r²SCAN narrows the host's gap by 0.05 eV (3%).", "The host was relaxed with its symmetry kept. On a coarser k-mesh that both codes took, VASP's gap with the supercell's PAW files differs from our DFT code's in HSE06 by +0.003 eV (+0.1%), and in DD-RSH-CAM by +0.011 eV (+0.5%).", "DD-RSH-CAM's share of exact exchange comes from the electronic permittivity in r²SCAN, and wasn't made self-consistent. Fitted to the screening in the random-phase approximation on r²SCAN's bands, its inverse range is 1.22 Å⁻¹.", "The search can still miss a lower structure. In 91 settled defects of a random sample, twelve further random starting structures at each charge that they held lowered the least energy at some Fermi level by over 0.1 eV in 11, in r²SCAN's first supercell. The median of those falls was 0.4 eV (17% of the gap), and the largest 1.9 eV. Counting unstable charges too, 27 of 424 states fell by over 0.1 eV. This record's search had one more round than was tested there, and how often that still misses a structure wasn't measured.", "At a charge of +1, the search's last stage replaced its earlier state, for a gain of under 0.5 eV. That earlier state could still be the lower in a larger supercell or a hybrid.", "To scale any error here, 0.1 eV is 4.4% of this crystal's gap in HSE06. The tests and other runs of ours that the methods' notes cite mostly used earlier builds of the programs."], "on r²SCAN": ["Unless it is said below, a deep level stays put while those edges move, so its depth changes by that edge's shift.", "With r²SCAN, VASP also relaxed the states that are stable or nearly so in a larger supercell, of 96 atoms whose images lie 13.9 Å apart, and corrected them likewise. That changed their energies by −0.02 eV at +4, −0.02 eV at +3, +0.01 eV at +2, +0.06 eV at +1, +0.01 eV at 0 and −0.10 eV at −1. The results include those changes, while the structures and the relaxation that follows a capture are the first cell's. Any other charge takes the change of the nearest one that was repeated. Counting from the valence-band top, the first cell alone gave (+4/+3) at 0.21 eV; (+3/+2) at 0.59 eV; (+2/+1) at 0.81 eV; (+1/0) at 2.21 eV. A still larger cell might move (0/−1) by up to as much again, either way.", "These energies put the crystal 14 meV per atom above its competing phases of other formulas, which is within the functional's error, so it is taken as level with them, which narrows the chemical potentials' range or fixes them. From its element at 0 K, whatever else that would form, it costs 1.89 eV less.", "At a charge of +2 the defect can capture an electron from the conduction-band bottom, which frees 1.41 eV. The atoms then rearrange, by 17.8 amu^½ Å in mass-weighted distance, and give 0.63 eV to phonons, so the emission peaks at 0.78 eV. Of that relaxation, 0.06 eV is the correction for the cell's size, mostly for the ions' polarisation beyond it. The motion and its forces are only those within the cell. An atom moves by 1.5 Å or more, even to the nearest copy of the final structure. Any error in HSE06's gap passes into these energies. So this capture's relaxation probably includes a step from one well to another, which one pair of parabolas doesn't describe, and no phonon energy, Huang–Rhys factor, barrier or width is given. This isn't the light of a transition within Ti's own d or f shells, which wasn't calculated. In our tests of an earlier version of this method in GaN, emission peaks were 0.15 to 0.9 eV too low, or 4 to 26% of its gap.", "Where Ti has a partly filled d or f shell, its levels are less sure, since r²SCAN misplaces such a shell. The spin isn't settled, since in the first supercell, with three unpaired electrons the charge of −1 lies only about 0.10 eV higher than with five. That near the valence-band top, and at so high a charge, (+4/+3) may not lie in the gap at all, given the error of the correction for the cell's size.", "At a charge of −2, where it isn't stable, the last carriers may be the band's own, which only so small a cell holds near the defect. The size correction reaches 3.0 eV in the first supercell, so the energy at a charge of +4 and +3 is less sure. The level (+4/+3) lies inside r²SCAN's own valence band, and would leave the gap if it moved with that edge to HSE06's. The level (0/−1) lies so near the conduction-band bottom that the charge −1 may not be stable. The charges +2 and 0 are stable by 0.12 eV at most, which is within this method's error, so they may not all be stable. Its structure at a charge of −1 isn't described here, and may differ by bonds that are broken or made.", "The chemical potentials rest on energies at 0 K in r²SCAN, by our DFT code, of the elements, the host and any competing phases, each relaxed within its symmetry and searched for lower magnetic states in small cells. Those phases were picked from lists of known and predicted crystals by earlier calculations and learned potentials' estimates, so one may have been missed. Unmeasured cells that seem to be only the host with a little of the guest weren't counted."], "on HSE06": ["Our DFT code then relaxed the perfect cell and eight of the defect's structures in HSE06, on the same lattice. The perfect cell's atoms hardly moved. The valence-band top and the gap of 2.27 eV are HSE06's by our DFT code for the crystal's own cell, whose atoms were relaxed likewise, but on a k-mesh and with its symmetry kept. That hardly changed the gap.", "At each structure's end our DFT code searched for a lower electronic state, with the net spin free. The atoms were held in that search, so it can miss a state that is lower only once they have moved. For the states that count it found none more than 0.03 eV lower.", "With r²SCAN, VASP also relaxed the states that are stable or nearly so in a larger supercell, of 96 atoms whose images lie 13.9 Å apart, and corrected them likewise. That changed their energies by −0.02 eV at +4, −0.02 eV at +3, +0.01 eV at +2, +0.06 eV at +1, +0.01 eV at 0 and −0.10 eV at −1. HSE06 wasn't run in that cell, and its energies at those charges are given the same changes. A still larger cell might move a level by up to as much again, either way. Any other charge takes the change of the nearest one that was repeated.", "As the Fermi level rises through the gap, the defect's charge goes from +3 to +2, then +1, then 0. (+3/+2) lies 0.60 eV above the valence-band top and 1.67 eV below the conduction-band bottom. (+2/+1) lies 0.88 eV above the valence-band top and 1.38 eV below the conduction-band bottom. (+1/0) lies 2.22 eV above the valence-band top and 0.05 eV below the conduction-band bottom. No negative state was found to be stable in the gap (though the crossing (0/−1) lies only 0.01 eV inside the conduction band).", "The defect's own relaxation in HSE06 gained 0.00 eV at +4, 0.02 eV at +3, 0.01 eV at +2, 0.01 eV at +1, 0.00 eV at 0, 0.00 eV at −1 and 0.01 eV at −2.", "At a charge of +2 the defect can capture an electron from the conduction-band bottom, which frees 1.38 eV. The atoms then rearrange, by 17.8 amu^½ Å in mass-weighted distance, and give 0.63 eV to phonons, so the emission peaks at 0.75 eV. Of that relaxation, 0.06 eV is the correction for the cell's size, mostly for the ions' polarisation beyond it. The motion and its forces are only those within the cell. An atom moves by 1.5 Å or more, even to the nearest copy of the final structure. Any error in HSE06's gap passes into these energies. So this capture's relaxation probably includes a step from one well to another, which one pair of parabolas doesn't describe, and no phonon energy, Huang–Rhys factor, barrier or width is given. This isn't the light of a transition within Ti's own d or f shells, which wasn't calculated. This hybrid's light, as it's calculated here, wasn't checked against measurement.", "Where Ti has a partly filled d or f shell, its levels are less sure, since its starting structures and spins come from semilocal functionals, and a hybrid too can misplace such a shell."], "on DD-RSH-CAM": ["Our DFT code then relaxed the perfect cell and eight of the defect's structures in DD-RSH-CAM, on the same lattice. The perfect cell's atoms moved by up to 0.01 Å, which gained 0.00 eV, and the defect's structures were given the same moves beforehand. The valence-band top and the gap of 2.38 eV are DD-RSH-CAM's by our DFT code for the crystal's own cell, whose atoms were relaxed likewise, but on a k-mesh and with its symmetry kept. That hardly changed the gap. DD-RSH-CAM's share of exact exchange falls from 100% at short range to 12% at long range, which is the inverse of the crystal's electronic permittivity, and is half way between at 0.4 Å.", "At each structure's end our DFT code searched for a lower electronic state, with the net spin free. The atoms were held in that search, so it can miss a state that is lower only once they have moved. For the states that count it found none more than 0.03 eV lower.", "With r²SCAN, VASP also relaxed the states that are stable or nearly so in a larger supercell, of 96 atoms whose images lie 13.9 Å apart, and corrected them likewise. That changed their energies by −0.02 eV at +4, −0.02 eV at +3, +0.01 eV at +2, +0.06 eV at +1, +0.01 eV at 0 and −0.10 eV at −1. DD-RSH-CAM wasn't run in that cell, and its energies at those charges are given the same changes. A still larger cell might move a level by up to as much again, either way. Any other charge takes the change of the nearest one that was repeated.", "As the Fermi level rises through the gap, the defect's charge goes from +3 to +2, then +1, then 0. (+3/+2) lies 0.64 eV above the valence-band top and 1.74 eV below the conduction-band bottom. (+2/+1) lies 1.04 eV above the valence-band top and 1.34 eV below the conduction-band bottom. (+1/0) isn't settled: at a charge of 0, a further electron may well be held like the one before it, but this method can't show by how much. It isn't known whether the defect can turn negative.", "The defect's own relaxation in DD-RSH-CAM gained 0.00 eV at +4, 0.02 eV at +3, 0.01 eV at +2, 0.01 eV at +1, 0.01 eV at 0, 0.01 eV at −1 and 0.01 eV at −2.", "At a charge of +2 the defect can capture an electron from the conduction-band bottom, which frees 1.34 eV. The atoms then rearrange, by 17.9 amu^½ Å in mass-weighted distance, and give 0.61 eV to phonons, so the emission peaks at 0.73 eV. Of that relaxation, 0.06 eV is the correction for the cell's size, mostly for the ions' polarisation beyond it. The motion and its forces are only those within the cell. An atom moves by 1.5 Å or more, even to the nearest copy of the final structure. Any error in DD-RSH-CAM's gap passes into these energies. So this capture's relaxation probably includes a step from one well to another, which one pair of parabolas doesn't describe, and no phonon energy, Huang–Rhys factor, barrier or width is given. This isn't the light of a transition within Ti's own d or f shells, which wasn't calculated. This hybrid's light, as it's calculated here, wasn't checked against measurement.", "Where Ti has a partly filled d or f shell, its levels are less sure, since its starting structures and spins come from semilocal functionals, and a hybrid too can misplace such a shell.", "These further numbers aren't settled. Another state at a charge of −1 isn't counted, since a carrier has a wide orbital, which in so small a cell gains too much by exchange with itself. If it is counted, then by DD-RSH-CAM's own states, at +4, +3, +2, +1, 0, −1 and −2, (+1/−1) lies 0.03 eV below the conduction-band bottom, and (+1/0) lies 0.04 eV inside the conduction band. The energy of so spread an electron depends on the cell. At its one k-point, the perfect crystal's lowest empty level lies 0.29 eV above the conduction-band bottom, and the electron gains up to 0.21 eV by exchange with itself."]}, "run_times": ["HSE06 single point, with a search for lower states, in our DFT code, 2 runs (48 to 49 atoms): 178 to 1,093 s each on 8 vCPUs (Intel Xeon).", "HSE06 relaxation, with a search for lower states, in our DFT code, 10 runs (48 to 49 atoms): 47 to 2,603 s each on 8 vCPUs (AMD EPYC, Intel Xeon).", "HSE06 band edges of the host in our DFT code, 2 runs (4 atoms): 12 to 17 s each on 16 vCPUs (Intel Xeon).", "HSE06 relaxation of the host's own cell in our DFT code (4 atoms): 10 s on 8 vCPUs (Intel Xeon).", "DD-RSH-CAM single point, with a search for lower states, in our DFT code, 2 runs (48 to 49 atoms): 170 to 411 s each on 8 vCPUs (AMD EPYC, Intel Xeon).", "DD-RSH-CAM relaxation, with a search for lower states, in our DFT code, 10 runs (48 to 49 atoms): 112 to 1,546 s each on 8 vCPUs (AMD EPYC, Intel Xeon).", "DD-RSH-CAM band edges of the host in our DFT code, 2 runs (4 atoms): 14 to 15 s each on 16 vCPUs (Intel Xeon).", "DD-RSH-CAM relaxation of the host's own cell in our DFT code (4 atoms): 28 s on 8 vCPUs (Intel Xeon).", "HSE06 single point of a reference in our DFT code (2 atoms): 21 s on 8 vCPUs (AMD EPYC).", "r²SCAN single point, with a search for lower states, in our DFT code, 7 runs (48 to 49 atoms): 28 to 126 s each on 8 vCPUs (AMD EPYC, Intel Xeon).", "r²SCAN single point of a reference in our DFT code (2 atoms): 5 s on 8 vCPUs (AMD EPYC).", "G₀W₀ of the host in our DFT code (4 atoms): 7 s on 16 vCPUs (AMD EPYC).", "G₀W₀ of a doped supercell in our DFT code (49 atoms): 40 s on 16 vCPUs (AMD EPYC)."]}